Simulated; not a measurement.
{"formula": "Ba2BiO4", "space_group": "P1", "property": "point defect", "of": {"defect": "F on O's site", "site": ["O", "1a", 0.63, 0.6256, 0.1806]}, "method": {"name": "r²SCAN supercell at one k-point, searched from several starting structures in PBEsol, relaxed in VASP, given its energies by single points in our DFT code, corrected for its size, and set against HSE06's band edges", "program": "VASP 6.6.1 for the supercells' structures, with our DFT code for their energies, our DFT code for the band edges and the permittivity, and pydefect 0.10.1 for the correction", "known_error": "Twenty donors' levels were 0.15 eV from measured ones on average, but the seven deeper than 0.1 eV were 0.4 off and the worst 1.4; formation energies were 0.5 eV off for Schottky and Frenkel pairs, nearly all in halides, and a like calculation of neutral oxygen vacancies was 0.8 eV off. All those tests but the oxygen vacancies' had VASP's energies for the supercells, and not our DFT code's. The cells weren't relaxed again in our DFT code, which would usually change the energies only slightly."}, "notes": ["F₂ and O₂ are taken as no richer than at 1000 K and 1 bar, and all else is at 0 K."], "caution": "Some of these results are doubtful; see the notes after them.", "structure": {"cell": {"a": 6.223, "b": 6.202, "c": 14.113, "alpha": 102.58, "beta": 102.72, "gamma": 90.15}, "sites": [["Ba", "1a", 0, 0, 0], ["Ba", "1a", 0.0765, 0.5949, 0.2049], ["Ba", "1a", 0.2571, 0.7192, 0.4988], ["Ba", "1a", 0.3608, 0.33, 0.7046], ["Ba", "1a", 0.4715, 0.4784, 0.9981], ["Ba", "1a", 0.6008, 0.0655, 0.2035], ["Ba", "1a", 0.7262, 0.2461, 0.4979], ["Ba", "1a", 0.8286, 0.8477, 0.7054], ["Bi", "1a", 0.1631, 0.1576, 0.3516], ["Bi", "1a", 0.413, 0.9102, 0.8515], ["Bi", "1a", 0.6667, 0.6575, 0.3515], ["Bi", "1a", 0.916, 0.408, 0.8518], ["O", "1a", 0.0535, 0.4441, 0.023], ["O", "1a", 0.0491, 0.0437, 0.1922], ["O", "1a", 0.1678, 0.1463, 0.8376], ["O", "1a", 0.1688, 0.6629, 0.84], ["O", "1a", 0.2688, 0.275, 0.5112], ["O", "1a", 0.3658, 0.8406, 0.6916], ["O", "1a", 0.3941, 0.3863, 0.3307], ["O", "1a", 0.4061, 0.9184, 0.3534], ["O", "1a", 0.4531, -0.003, 0.0111], ["O", "1a", 0.63, 0.6256, 0.1806], ["O", "1a", 0.6601, 0.1586, 0.8648], ["O", "1a", 0.6593, 0.6765, 0.8617], ["O", "1a", 0.7124, 0.6956, 0.5205], ["O", "1a", 0.7844, 0.2838, 0.683], ["O", "1a", 0.9218, 0.398, 0.3492], ["O", "1a", 0.9362, 0.9281, 0.3752]], "relaxed_in": "r²SCAN", "starting_structure": "a guess, made by putting other elements into another crystal's structure, and relaxing or resizing it with learned potentials"}, "values": {"host_band_gap_eV": 0.66, "stable_charges": [1, -1], "further_charges_may_be_stable": true, "transition_levels": [{"charges": "+1/-1", "above_valence_band_eV": 0.59, "below_conduction_band_eV": 0.07}], "formation_energy_with_fermi_level_at_valence_band_top_eV": {"+1": 0.22, "-1": 1.4}, "formation_energy_with_fermi_level_in_mid_gap_eV": 0.55, "growth_for_these_energies": {"favours_the_defect": "most", "chemical_potentials_from_elements_at_0_K_eV": {"F": -4.16, "O": -1.29}, "in_equilibrium_with": ["solid BaF₂ from the Materials Project", "solid Ba₃Bi₂O₆ (structure by analogy)"]}}, "ground_state": {"method": "r²SCAN", "program": "our DFT code", "energy_above_hull_meV_per_atom": 0, "magnetic_order": "none"}, "notes_on_the_results": {"notes": ["Charges from +1 to −1 were calculated, in a supercell of 112 atoms whose images lie 12.4 Å apart. There, at one mean-value k-point, away from Γ, VASP relaxed ten defect structures with PBEsol, and then, with r²SCAN, the best at each charge that the defect held. A relaxation stops, often at its first step in the second functional, once it is predicted to gain under 4 meV more in the first or 8 meV in the second, and that gain is counted. One that runs out of steps may have up to 50 meV left. The size correction (after Kumagai and Oba) uses a static permittivity of 20 to 31 by axis. Of three sites it is on the one that is lowest at a charge of +1, by 1.03 and 1.05 eV in PBEsol. Its other charges were started only there, and on another site its levels may differ. Of the 16 sites that O has, only three were calculated.", "Aligned by the mean electrostatic potential, HSE06's valence-band top lies 0.31 eV below r²SCAN's, and its conduction-band bottom 0.11 eV above r²SCAN's, whose gap is 0.25 eV with the supercell's settings. These values leave out spin–orbit coupling, which narrows the ground state's gap by 0.06 eV. Unless it is said below, a deep level stays put while those edges move, so its depth changes by that edge's shift.", "The formation energies and levels are from single points in our DFT code with r²SCAN, at the same k-point, on the structures that VASP relaxed: the perfect cell's and the defect's at charges of +1 and −1. The elements' energies are our DFT code's too, as the chemical potentials are. The structures, the spins and the orbitals that decide which states count are VASP's. So are r²SCAN's own gap and band edges above.", "The level (+1/−1) is where those two charges cross, but the charge 0 may be stable between them, since not every starting structure settled in the search for a distortion that traps its electron. The charge of −1 may not be stable at all, since the state at a charge of 0 may lie lower.", "At a charge of +1, it has 3 Ba at 2.53 to 2.74 Å and 1 Bi at 2.66 Å, where O had 1 Bi at 2.34 Å and 3 Ba at 2.51 to 2.74 Å, and lies 0.3 Å off the site. At a charge of −1, it has 3 Ba at 2.51 to 2.75 Å and 1 Bi at 2.70 Å, where O had 1 Bi at 2.34 Å and 3 Ba at 2.51 to 2.74 Å, and lies 0.4 Å off the site.", "Not every starting structure settled in the search for a distortion that traps an electron at a charge of +1, so a lower state at a charge of 0 may have been missed.", "These further numbers aren't settled. With a calculated band mass of 0.41 free-electron masses, a hydrogen-like model would bind the electron at a charge of 0 by under 0.01 eV.", "The level (+1/−1) lies so near the conduction-band bottom that the charge −1 may not be stable. Only the nearest neighbours are listed, so longer bonds may be left out.", "The remaining notes are on the crystal's structure and ground state.", "In r²SCAN, a gap as narrow as this crystal's is often half the real one, or less."]}, "run_times": {"this_property": ["Our DFT code, r²SCAN single point (28 atoms, 24 k-points): 12 s on 16 vCPUs (AMD EPYC).", "Our DFT code, r²SCAN single point, 3 runs (112 atoms, 1 k-point): from 54 s to 8.6 min (both of those: charged cell) on 4 vCPUs (Intel Xeon), summing to 12 min.", "Our DFT code, HSE06 single point with band energies (28 atoms, 32 k-points, bands at 4 k-points): 8.2 min on 32 vCPUs (AMD EPYC).", "Our DFT code, r²SCAN single point with band energies (28 atoms, 50 k-points, bands at 4 k-points): 29 s on 16 vCPUs (AMD EPYC).", "Our DFT code, r²SCAN DFPT Γ-point phonons, permittivity and Born charges with their ground state (28 atoms, 50 k-points, 147-point k-mesh for the density and further k-points of its own for the field's response): 24 min on 16 vCPUs (AMD EPYC).", "pydefect, finite-size charge corrections, 10 runs: 3 to 4 s each on 4 vCPUs (AMD EPYC), summing to 32 s.", "Its runs, timed or not, include those on the perfect crystal, and any on an element, but not those behind its hull of competing phases."]}}